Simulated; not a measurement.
{"formula": "CaZn2F6", "space_group": "P-31m", "property": "refractive index and optical absorption", "method": {"name": "r²SCAN by independent particles, moved to HSE06's gap, without excitons, local fields, phonons or spin–orbit coupling", "program": "dft", "known_error": "In our tests on 54 crystals with direct gaps over 1.2 eV, it missed the refractive index measured below the gap by 3% on average, while Abbe numbers were about a quarter too high, and absorption near the edge was often only half the measured."}, "notes": ["The onsets rest on HSE06's gap, which is too narrow in such halides, and leave out excitons, which lower a real edge and so take back part of that error. In our tests on five, that gap lay from 1.5 eV under the measured edge of absorption to 0.3 above it.", "The remaining notes are on the crystal's structure and ground state.", "The gap of a halide in r²SCAN is typically 25 to 35% too narrow, by our tests."], "structure": {"cell": {"a": 5.25, "c": 4.883}, "sites": [["Ca", "1a", 0, 0, 0], ["Zn", "2d", "1/3", "2/3", 0.5], ["F", "6k", 0.3516, 0, 0.2746]], "relaxed_in": "r²SCAN", "starting_structure": "a calculated one from the Alexandria database"}, "values": {"refractive_index_at_long_wavelengths": 1.46, "electronic_permittivity": 2.12, "refractive_index_at_589_nm": 1.46, "refractive_index_at_589_nm_by_polarisation": {"across c": 1.47, "along c": 1.46}, "birefringence_at_long_wavelengths": 0.013, "birefringence_at_589_nm": 0.014, "abbe_number": 98, "onset_of_direct_absorption_at_1_per_μm_eV": 8.0, "onset_above_band_gap_eV": 0.74, "onset_of_direct_absorption_at_10_per_μm_eV": 8.98, "direct_absorption_at_589_nm_per_μm": 0, "efficiency_of_an_ideal_solar_cell_0.5_μm_thick_by_direct_absorption_percent": 0.0}, "ground_state": {"method": "r²SCAN", "program": "dft", "energy_above_hull_meV_per_atom": 17, "magnetic_order": "none"}, "notes_on_the_results": {"notes": ["Every transition is moved up by 1.81 eV, which makes the least direct gap 7.54 eV, as in HSE06. The band gap in HSE06 is 7.25 eV, and without phonons nothing is absorbed between the two.", "The transition across r²SCAN's least direct gap, at Γ, is forbidden or nearly so: its Kane energy 2|p|²/m is under 0.01 eV. The first transition at that point whose mean Kane energy is 1 eV or more lies 1.05 eV higher.", "Direct absorption that is under 1 per μm, but can still matter in a thick piece, begins at the least direct gap of 7.54 eV.", "Some polarisation reaches 1 per μm at 7.90 eV, and at 8.44 eV all of them do, a spread of 0.54 eV. By axis, it is first reached at 7.90 eV across c and 8.44 eV along c.", "Up to 15 eV, the mean ε₂, smoothed, has peaks of 1.8 at 11.2 eV and 2.0 at 12.6 eV."]}, "run_times": {"this_property": ["HSE06 single point with band energies (9 atoms, 4×4×4 k-mesh, bands at 1 k-point): 12 s on 16 vCPUs (AMD EPYC).", "r²SCAN single point with independent-particle optics, 2 runs (9 atoms, 150 k-points): 5 s (1 k-point for the optics, 24 empty bands) and 95 s (33 empty bands) on 4 vCPUs (AMD EPYC).", "Together these used 9.9 vCPU-minutes."]}}